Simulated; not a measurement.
{"formula": "LiCrO2", "space_group": "R-3m", "property": "altermagnetism and spin splitting", "method": {"name": "r²SCAN+U (U = 1 eV on Cr)", "program": "dft", "known_error": "Its classing of a given order agreed with a second analysis for all 137 antiferromagnets in our tests, so it is as sure as the calculated order and structure."}, "notes": ["These values belong to the calculated collinear order, which may well not be the real one, and another order would have others.", "The remaining notes are on the crystal's structure and ground state.", "In our tests on oxides, the gap in r²SCAN with a U missed measured ones by 0.5 eV on average, and was about as often too wide as too narrow.", "r²SCAN+U can choose the wrong magnetic order, or give one to a crystal that really has none."], "caution": "The crystal's structure or ground state is in some doubt; see the notes after the results.", "structure": {"cell": {"a": 2.9, "c": 14.382}, "sites": [["Li", "3a", 0, 0, 0], ["Cr", "3b", 0, 0, 0.5], ["O", "6c", 0, 0, 0.2424]], "relaxed_in": "r²SCAN+U (U = 1 eV on Cr)", "starting_structure": "a measured one from the Crystallography Open Database"}, "values": {"is_altermagnet": false, "largest_spin_moment_within_a_sphere_μB": 2.41}, "measured": ["Measured: ordered moment 2.68 μB (for Cr, give or take 0.13)."], "ground_state": {"method": "r²SCAN+U", "program": "dft", "energy_above_hull_meV_per_atom": 0, "magnetic_order": "antiferromagnetic"}, "notes_on_the_results": {"notes": ["In the calculated order, spins are opposed in 2/3 of the Cr–Cr pairs at 2.90 Å. The real crystal's pattern can be another.", "It isn't an altermagnet, since a translation takes one spin's atoms to the other's, which makes the two spins' bands the same at every k-point. None of the orders that were searched is one.", "The remaining notes are on the crystal's structure and ground state.", "A non-collinear magnetic order, of which none was calculated, is likely to be lower.", "In its magnetic order, a distortion strains the crystal by up to 0.3% and shifts atoms by up to 0.02 Å, which is averaged out in the structure that is given."]}}